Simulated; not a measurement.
{"formula": "Cu3Ag", "space_group": "Pm-3m", "property": "dilute substitutional solute", "of": {"solute": "Al"}, "method": {"name": "r²SCAN supercell, relaxed in a fixed cell and corrected for its strain", "program": "dft", "known_error": "In pure non-magnetic metals, plain r²SCAN missed 22 measured heats of solution by 0.13 eV on average and up to 0.5, 32 changes of volume by 0.6 Å³ and up to 3.8, with transition metals' the worst, and 18 bindings with a vacancy by 0.07 eV and up to 0.2, and all three heats at saturation were 0.3 to 0.7 eV too high; no compound was checked."}, "notes": ["One atom of Al took the place of one of Ag or Cu in a supercell of 64 atoms that repeats every 10.5 Å, and the atoms were relaxed in the fixed cell. Each of two unlike sites was calculated.", "No site between the atoms was calculated. Each relaxation kept its starting symmetry, so a lower form with less would have been missed. Zero-point motion and the entropy of vibrations are left out."], "caution": "The crystal's structure or ground state is in some doubt; see the notes after the results.", "values": {"replaces": "Ag", "heat_of_solution_from_its_element_eV": -1.03, "chemical_potential_of_the_replaced_atom_for_that_heat_from_its_element_eV": 0.0, "heat_of_solution_at_saturation_eV": -0.21, "change_of_volume_Å3_per_solute_atom": -3.3}, "structure": {"cell": {"a": 3.727}, "sites": [["Cu", "3c", 0, 0.5, 0.5], ["Ag", "1a", 0, 0, 0]], "relaxed_in": "r²SCAN", "starting_structure": "an ordered model of a disordered alloy, made by putting other elements into a structure from the Materials Project or the Crystallography Open Database and relaxing it with the learned potential PET-OMat"}, "ground_state": {"method": "r²SCAN", "program": "dft", "energy_above_hull_meV_per_atom": 101, "magnetic_order": "none"}, "notes_on_the_results": {"notes": ["Its heat of solution on Ag is −1.03 eV, counted from fcc Al (space group Fm-3m), so dissolving it gives off heat. That is for the growth of the host that favours the solute most, with a chemical potential, counted from the element at 0 K, of 0.00 eV for Ag, in equilibrium with elemental Cu. It would be −0.60 eV on Cu, in the growth that favours each. At saturation the heat on Ag is −0.21 eV, with chemical potentials, counted from the elements at 0 K, of −0.82 eV for Al and 0.00 eV for Ag, in equilibrium with elemental Ag and solid Cu₅Al from Alexandria. That heat depends on how stable solid Cu₅Al really is, for which only a predicted structure was used. With little or no cost even then, it may dissolve far beyond the dilute limit, or form a compound that isn't listed. The host lies 101 meV per atom above its competing phases, which set the chemical potentials. Its own atoms' are on average that much higher, and one element's may be several times that, which would shift the heats.", "Relaxing moves the nearest atoms: 12 Cu by 0.05 Å inwards on average. By the cell's stress and the host's bulk modulus, each atom of Al would shrink the crystal by 3.3 Å³, or 25% of a mean atom's volume. No moment was put on the solute.", "The remaining notes are on the crystal's structure and ground state.", "Another structure of this formula, one from OQMD in space group P4/nmm, lies 43 meV per atom below the crystal."]}, "run_times": {"this_property": ["Choice of a supercell: 3 s on 16 vCPUs (AMD EPYC).", "r²SCAN single point, 3 runs (4 atoms, 3,456 k-points): 8 to 23 s each on 4 vCPUs (AMD EPYC), summing to 40 s.", "r²SCAN single point, 4 runs (64 atoms): from 38 s (3×3×3 k-mesh, spin-polarised) to 2.2 min (6×6×6 k-mesh) on 16 vCPUs (AMD EPYC), summing to 4.8 min.", "r²SCAN relaxation in a fixed cell, 4 runs (64 atoms, 3×3×3 k-mesh): from 22 s to 39 s (both of those: 4 steps) on 16 vCPUs (AMD EPYC), summing to 1.9 min.", "Together these used 1.9 vCPU-hours.", "Its runs, timed or not, include those on the perfect crystal, but not any shared ones behind its elements' energies and its competing phases."]}}